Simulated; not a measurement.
{"formula": "NaLaEuH6", "space_group": "P3", "property": "Mössbauer parameters", "of": {"nucleus": "151Eu"}, "method": {"name": "r²SCAN", "program": "dft", "known_error": "In our tests its isomer shifts missed 26 measured ones by 1.3 mm/s on average, of a range of 14."}, "notes": ["The parameters are for atoms at rest. Velocities are for the γ ray of 21.54 keV. The coupling is eQVzz, for the ground level's tabulated quadrupole moment Q of +903 mb (Stone, IAEA, INDC(NDS)-0833, 2021).", "The isomer shift is against EuF₃, from the density at the nucleus by a straight line that is fitted to the measured shifts of 26 sites. It spreads the shifts of Eu(II) about half as widely again as they are measured. For Eu(III) it has held only in oxides and a fluoride. Beside Cl and Br, r²SCAN left that ion partly divalent, and its shift 4 mm/s too low. We haven't compared this nucleus's calculated couplings with measured ones.", "Spin–orbit coupling is left out, which can move the gradients at and beside Eu. In our tests it moved some heavy elements' by next to nothing, and Bi's in Bi₂Se₃ by over half.", "The gradients are those of the magnetic state, whose order, uneven filling of the orbitals or slight distortion can give a site a gradient or an asymmetry that the structure's symmetry forbids.", "The remaining notes are on the crystal's structure and ground state.", "r²SCAN can make the volume of a compound of divalent Eu 5% too small.", "r²SCAN puts europium's filled 4f states too high, so the real gap may be much wider than r²SCAN's.", "r²SCAN can choose the wrong magnetic order, or give one to a crystal that really has none."], "structure": {"cell": {"a": 6.047, "c": 3.799}, "sites": [["Na", "1a", 0, 0, 0], ["La", "1b", "1/3", "2/3", 0.3459], ["Eu", "1c", "2/3", "1/3", 0.8313], ["H", "3d", 0.095, 0.4109, 0.8468], ["H", "3d", 0.3799, 0.2944, 0.331]], "relaxed_in": "r²SCAN", "starting_structure": "a calculated one, made by putting other elements into a structure from the Materials Project or the Crystallography Open Database and relaxing it with the learned potential PET-OMat"}, "values": {"sites": {"Eu": {"isomer_shift_mm_per_s": -10.0, "quadrupole_coupling_mm_per_s": -2.53, "Vzz_1e21_V_per_m2": -2.01, "asymmetry": 0, "Vzz_axis": "along c"}}}, "ground_state": {"method": "r²SCAN", "program": "dft", "energy_above_hull_meV_per_atom": 9, "magnetic_order": "ferromagnetic"}, "notes_on_the_results": {"notes": ["No hyperfine field is given, since in our tests at Eu and Gd its contact part was 3 to 8 times the whole measured field."]}, "run_times": {"this_property": ["r²SCAN single point with electric field gradients (9 atoms, 384 k-points, spin-polarised): 97 s on 4 vCPUs (Intel Xeon)."]}}